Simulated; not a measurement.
{"material": "amorphous SiO₂/largely crystalline HfO₂ with an oxide layer of 50% Be and 50% Sn", "family": "dipole layers between amorphous silica and largely crystalline hafnia", "design": {"dopant": "Sn", "codopant": "Be", "share": 50}, "added_cations_1e14_per_cm2": {"Be": 3.63, "Sn": 3.63}, "method": "Learned potentials made this structure. NEP89 quenched the two films, and PET-MAD relaxed them, and then, with every mass set to 25 u, melted the middle of the stack at 5000 K, held it at 3200 K for 4.5 ps, cooled it to 1400 K in 9 ps and then to 100 K, and relaxed it. r²SCAN at 500 eV (PAW, Γ point, dipole correction) then relaxed it for up to 12 steps, towards 0.12 eV/Å. Atoms tagged 0 stayed where the potentials put them, and those tagged 2 moved as one body. The undoped stacks' and crystalline oxides' values were calculated beforehand in the DFT code, with the same PAW files. A threshold shift is the vacuum step of a blank, which is the same stack with a layer of HfO₂, less this stack's.", "check_against_measurements": "This method missed its check: for six elements, differences between mean shifts were 0.32 V off, where 0.25 was allowed and predicting no change gives 0.44. That supports a large change's direction, and not its size. The other quantities are unchecked. No measured shift was compared for Be. No measured shift was compared for Sn.", "limits": "There is no silicon channel, gate metal or fixed charge, and the layer was put at the interface by hand. The potentials have no explicit long-range electrostatics. PET-MAD's energies favour large dipoles more than r²SCAN's do, so it probably exaggerates differences between layers. The slab's free faces can set its gap. The melt's height is fixed by an assumed volume for each oxide, which the added thickness mostly repeats.", "note": "This is one small glass. Its step scatters from glass to glass by 0.6 to 1.2 V, depending on the layer, so only the mean of many is a prediction. A state's shares are as the DFT code divides it among the atoms, and another division would give other shares.", "zero_of_the_shifts": "The blank only adds HfO₂ to HfO₂, which should shift nothing, yet its vacuum step lies 0.26 ± 0.05 V from that of the stack with no layer, for an unknown cause. So the zero of these shifts is unsure by about that much, and those from the blank were mostly more negative than the measured ones.", "threshold_shift_of_all_cells_V": {"mean": -0.002, "standard_error": 0.074, "cells": 120, "mean_from_the_stack_with_no_layer": 0.257}, "r2SCAN": {"vacuum_step_hafnia_less_silica_eV": -1.714, "slab_gap_eV": 2.476, "highest_filled_state_shares": {"O": 0.95, "Si": 0.0, "Hf": 0.04, "Be": 0.0, "Sn": 0.0}, "lowest_empty_state_shares": {"O": 0.57, "Si": 0.03, "Hf": 0.01, "Be": 0.01, "Sn": 0.38}, "threshold_shift_V": 0.424, "largest_force_left_eV_per_angstrom": 0.11, "dopants": {"Be": {"effective_coordination_number": 3.4, "oxygen_bond_angstrom": 1.596, "share_of_its_oxygens_on_Si": 0.54, "share_of_its_oxygens_on_Hf": 0.54}, "Sn": {"effective_coordination_number": 4.65, "oxygen_bond_angstrom": 2.024, "share_of_its_oxygens_on_Si": 0.59, "share_of_its_oxygens_on_Hf": 0.41}}, "Si_O_Si_bridges": 39, "oxygens_on_one_Si": 18, "O_O_bonds": 0}, "structure_from_the_learned_potentials": {"cell_angstrom": [10.5, 10.5, 28.0], "elements": "O O O Si O Si Si Si Si O O O Si O O Si O O Si O Si O O Si O Si O Si O Si O O O O O Si O O Si O Si O O O O O O Si O O O O O O O Si O Si Si Si Si O Si O O O O O Si O O O O Hf O Hf Hf O O O O O O O O O Hf Hf O O O Hf O Hf O O O O Hf O Hf O O O Hf O Hf Hf O O O O Hf Hf Hf O Hf Hf O Hf O O O Hf Hf Hf O O O Hf O Hf O O O O O O O O Hf O O O O Be O O Sn O O O Sn Sn O Be Be O O Sn O Be O O", "tags": "10100111100101111100001100001000111111010101001000010001111010110101010022122122122221112121112222212211211121221221111211112212122111212111122211111111111111111111", "positions_angstrom": [[2.373, 4.965, 10.458], [8.64, 5.703, 7.473], [2.407, 9.818, 8.956], [5.654, 4.928, 6.663], [6.681, 10.021, 8.772], [6.042, 1.007, 9.085], [3.201, 2.75, 15.728], [0.878, 3.386, 15.211], [1.441, 4.714, 9.165], [6.353, 4.644, 8.109], [8.553, 8.902, 7.354], [3.689, 2.641, 11.676], [1.719, 0.686, 8.454], [9.461, 1.75, 10.741], [6.193, 8.344, 11.604], [2.836, 10.254, 16.474], [4.667, 0.838, 9.957], [3.417, 1.167, 15.857], [2.967, 1.622, 5.885], [2.766, 3.223, 5.574], [8.082, 9.222, 8.852], [2.188, 3.916, 7.942], [7.472, 7.778, 9.426], [2.847, 8.837, 12.11], [8.873, 7.211, 5.326], [7.969, 4.474, 8.32], [9.904, 9.843, 5.314], [2.728, 4.519, 6.527], [10.355, 2.162, 15.215], [0.227, 0.651, 5.855], [0.451, 7.987, 6.695], [4.494, 1.259, 5.391], [0.108, 10.128, 11.98], [9.099, 9.853, 9.904], [8.116, 4.332, 9.92], [3.129, 8.403, 9.214], [1.408, 1.503, 9.801], [6.158, 8.828, 14.215], [8.563, 2.838, 5.932], [3.143, 10.399, 11.856], [8.208, 5.837, 5.902], [8.058, 0.174, 12.404], [2.876, 1.287, 7.479], [6.994, 1.898, 10.002], [8.455, 3.114, 7.545], [5.592, 3.574, 5.798], [2.277, 3.049, 14.348], [9.53, 8.482, 6.141], [0.432, 0.506, 7.47], [6.58, 5.996, 5.855], [1.726, 0.815, 5.192], [1.742, 8.668, 13.3], [4.114, 5.325, 6.789], [0.811, 6.047, 8.481], [7.326, 1.817, 5.516], [5.665, 7.817, 13.029], [5.348, 0.847, 12.584], [4.182, 1.11, 11.49], [6.04, 7.578, 10.159], [1.43, 6.865, 7.229], [9.291, 0.159, 11.303], [1.761, 5.754, 6.078], [0.419, 2.507, 10.585], [0.192, 3.768, 9.608], [8.563, 4.352, 5.246], [4.746, 8.159, 9.361], [5.712, 1.647, 7.63], [0.857, 2.981, 12.048], [5.797, 2.002, 6.059], [5.871, 3.787, 13.435], [2.737, 7.598, 7.86], [9.898, 2.016, 5.55], [8.304, 3.044, 20.994], [9.778, 10.043, 22.379], [4.389, 3.765, 15.837], [9.78, 3.043, 22.379], [1.941, 8.293, 21.276], [5.838, 10.04, 17.335], [0.574, 4.791, 22.746], [3.054, 6.543, 20.991], [9.692, 3.413, 17.683], [5.775, 6.545, 20.797], [8.633, 1.294, 22.807], [3.382, 4.793, 22.805], [8.302, 6.546, 20.995], [4.626, 6.633, 15.256], [5.758, 3.315, 18.629], [0.839, 3.132, 18.619], [0.573, 8.294, 22.749], [6.693, 6.473, 16.647], [5.774, 10.043, 20.798], [4.873, 0.125, 18.914], [7.704, 8.982, 16.264], [0.645, 8.082, 17.347], [0.527, 3.042, 20.791], [5.822, 1.293, 22.754], [3.056, 3.043, 20.99], [8.633, 8.295, 22.808], [4.528, 3.042, 22.381], [4.321, 1.962, 18.678], [7.191, 1.294, 21.283], [3.38, 1.294, 22.804], [8.061, 4.629, 15.165], [1.206, 10.159, 16.414], [7.193, 4.794, 21.281], [1.198, 1.233, 19.122], [5.963, 4.97, 15.259], [7.98, 10.018, 17.988], [0.525, 10.042, 20.792], [4.749, 5.059, 18.54], [0.525, 6.544, 20.792], [8.634, 4.796, 22.806], [5.57, 8.273, 16.237], [7.189, 8.294, 21.284], [1.943, 4.791, 21.276], [3.214, 10.078, 18.019], [2.613, 7.168, 14.715], [3.119, 6.413, 18.545], [6.665, 3.305, 16.852], [4.525, 10.043, 22.382], [9.632, 6.855, 17.262], [4.762, 7.626, 18.116], [1.925, 4.759, 19.133], [9.412, 6.334, 15.362], [1.942, 1.294, 21.275], [9.778, 6.544, 22.378], [7.205, 4.737, 19.221], [5.822, 4.792, 22.751], [6.968, 1.12, 19.09], [4.526, 6.542, 22.381], [5.777, 3.042, 20.797], [8.472, 2.721, 16.212], [4.027, 7.976, 12.952], [7.922, 3.285, 12.052], [3.38, 8.293, 22.803], [1.858, 7.953, 19.069], [0.573, 1.294, 22.746], [8.686, 7.634, 14.068], [2.588, 5.626, 13.449], [7.262, 8.313, 19.129], [6.434, 6.504, 18.651], [3.053, 10.043, 20.991], [8.302, 10.044, 20.994], [5.821, 8.293, 22.756], [9.053, 0.822, 16.846], [0.451, 9.594, 13.354], [3.554, 8.997, 15.677], [0.662, 7.526, 15.322], [6.71, 4.874, 11.859], [9.968, 9.47, 18.433], [6.264, 6.285, 13.293], [0.264, 4.812, 14.998], [6.861, 1.913, 13.074], [8.144, 9.568, 14.362], [1.833, 3.178, 16.658], [10.359, 0.507, 15.799], [8.116, 2.812, 10.483], [5.79, 5.995, 10.554], [2.581, 8.039, 10.727], [2.48, 4.087, 12.261], [2.333, 6.669, 16.809], [0.392, 10.396, 19.254], [7.556, 1.289, 14.79], [10.046, 10.099, 14.535]]}, "structure_after_r2SCAN": {"cell_angstrom": [10.5, 10.5, 28.0], "elements": "O O O Si O Si Si Si Si O O O Si O O Si O O Si O Si O O Si O Si O Si O Si O O O O O Si O O Si O Si O O O O O O Si O O O O O O O Si O Si Si Si Si O Si O O O O O Si O O O O Hf O Hf Hf O O O O O O O O O Hf Hf O O O Hf O Hf O O O O Hf O Hf O O O Hf O Hf Hf O O O O Hf Hf Hf O Hf Hf O Hf O O O Hf Hf Hf O O O Hf O Hf O O O O O O O O Hf O O O O Be O O Sn O O O Sn Sn O Be Be O O Sn O Be O O", "tags": "10100111100101111100001100001000111111010101001000010001111010110101010022122122122221112121112222212211211121221221111211112212122111212111122211111111111111111111", "positions_angstrom": [[2.398, 4.975, 10.417], [8.64, 5.703, 7.473], [2.406, 9.821, 8.955], [5.654, 4.928, 6.663], [6.681, 10.021, 8.772], [6.051, 1.005, 9.078], [3.301, 2.765, 15.578], [0.969, 3.396, 15.053], [1.444, 4.719, 9.15], [6.353, 4.644, 8.109], [8.553, 8.902, 7.354], [3.744, 2.637, 11.59], [1.719, 0.686, 8.454], [9.485, 1.757, 10.699], [6.211, 8.369, 11.503], [2.929, 10.283, 16.299], [4.678, 0.802, 9.928], [3.529, 1.186, 15.672], [2.967, 1.622, 5.885], [2.766, 3.223, 5.574], [8.082, 9.222, 8.852], [2.188, 3.916, 7.942], [7.497, 7.762, 9.385], [2.897, 8.835, 12.049], [8.873, 7.211, 5.326], [7.969, 4.474, 8.32], [9.904, 9.843, 5.314], [2.728, 4.519, 6.527], [10.46, 2.164, 15.029], [0.227, 0.651, 5.855], [0.451, 7.987, 6.695], [4.494, 1.259, 5.391], [0.171, 10.14, 11.901], [9.133, 9.854, 9.86], [8.119, 4.334, 9.924], [3.153, 8.414, 9.181], [1.428, 1.519, 9.792], [6.239, 8.85, 14.086], [8.563, 2.838, 5.932], [3.159, 10.401, 11.817], [8.208, 5.837, 5.902], [8.097, 0.153, 12.324], [2.876, 1.287, 7.479], [6.988, 1.899, 10.022], [8.455, 3.114, 7.545], [5.592, 3.574, 5.798], [2.376, 3.069, 14.2], [9.53, 8.482, 6.141], [0.432, 0.506, 7.47], [6.58, 5.996, 5.855], [1.726, 0.815, 5.192], [1.789, 8.657, 13.221], [4.114, 5.325, 6.789], [0.811, 6.047, 8.481], [7.326, 1.817, 5.516], [5.723, 7.826, 12.931], [5.355, 0.836, 12.562], [4.203, 1.098, 11.45], [6.05, 7.572, 10.082], [1.43, 6.865, 7.229], [9.344, 0.161, 11.246], [1.761, 5.754, 6.078], [0.437, 2.524, 10.565], [0.189, 3.782, 9.591], [8.563, 4.352, 5.246], [4.768, 8.164, 9.282], [5.712, 1.647, 7.63], [0.892, 3.014, 12.015], [5.797, 2.002, 6.059], [5.865, 3.802, 13.302], [2.737, 7.598, 7.86], [9.898, 2.016, 5.55], [8.453, 3.086, 20.787], [9.926, 10.085, 22.171], [4.469, 3.798, 15.712], [9.928, 3.085, 22.171], [2.089, 8.335, 21.068], [5.956, 10.097, 17.146], [0.722, 4.833, 22.539], [3.202, 6.585, 20.784], [9.797, 3.465, 17.477], [5.923, 6.587, 20.59], [8.781, 1.336, 22.6], [3.53, 4.835, 22.598], [8.451, 6.588, 20.788], [4.716, 6.66, 15.133], [5.876, 3.361, 18.436], [0.935, 3.181, 18.431], [0.722, 8.336, 22.542], [6.826, 6.515, 16.454], [5.922, 10.085, 20.59], [4.986, 0.162, 18.724], [7.82, 9.004, 16.113], [0.714, 8.07, 17.203], [0.676, 3.084, 20.583], [5.97, 1.335, 22.547], [3.204, 3.085, 20.783], [8.782, 8.337, 22.6], [4.676, 3.084, 22.174], [4.452, 1.998, 18.485], [7.339, 1.336, 21.075], [3.529, 1.336, 22.597], [8.143, 4.648, 14.957], [1.307, 10.204, 16.245], [7.341, 4.836, 21.074], [1.31, 1.282, 18.906], [6.042, 5.001, 15.122], [8.099, 10.07, 17.816], [0.673, 10.084, 20.584], [4.894, 5.106, 18.341], [0.674, 6.586, 20.585], [8.782, 4.838, 22.599], [5.664, 8.316, 16.089], [7.337, 8.337, 21.077], [2.091, 4.834, 21.068], [3.331, 10.126, 17.843], [2.696, 7.17, 14.601], [3.254, 6.446, 18.367], [6.774, 3.357, 16.658], [4.673, 10.085, 22.174], [9.694, 6.856, 17.129], [4.898, 7.668, 17.959], [2.066, 4.79, 18.932], [9.478, 6.35, 15.216], [2.09, 1.336, 21.068], [9.927, 6.586, 22.171], [7.347, 4.767, 19.017], [5.971, 4.834, 22.544], [7.099, 1.17, 18.898], [4.674, 6.584, 22.174], [5.925, 3.084, 20.59], [8.578, 2.766, 16.01], [4.085, 7.985, 12.881], [7.98, 3.279, 12.028], [3.529, 8.335, 22.596], [2.002, 8.003, 18.882], [0.721, 1.336, 22.539], [8.769, 7.635, 13.891], [2.677, 5.634, 13.353], [7.398, 8.355, 18.932], [6.597, 6.538, 18.456], [3.201, 10.086, 20.784], [8.45, 10.086, 20.787], [5.969, 8.335, 22.549], [9.165, 0.872, 16.692], [0.517, 9.588, 13.268], [3.645, 9.017, 15.524], [0.717, 7.536, 15.202], [6.765, 4.876, 11.758], [10.089, 9.503, 18.258], [6.343, 6.302, 13.187], [0.343, 4.817, 14.856], [6.873, 1.918, 12.981], [8.23, 9.559, 14.212], [1.925, 3.179, 16.493], [10.455, 0.539, 15.654], [8.145, 2.791, 10.476], [5.792, 5.998, 10.49], [2.626, 8.02, 10.686], [2.554, 4.083, 12.185], [2.424, 6.664, 16.651], [0.54, 10.432, 19.046], [7.629, 1.323, 14.672], [10.113, 10.101, 14.428]]}, "run_times": ["melt and quench of 2 cells with the learned potential PET-MAD, 64 runs (164 atoms): 2,167 to 7,486 s each on 4 vCPUs (AMD EPYC, Intel Xeon).", "r²SCAN relaxation, 128 runs (164 atoms): 135 to 988 s each on 16 vCPUs (AMD EPYC, Intel Xeon).", "HSE06 single point, 4 runs (164 atoms): 730 to 1,393 s each on 16 vCPUs (AMD EPYC, Intel Xeon)."]}